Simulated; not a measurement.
{"formula": "In2Te5", "space_group": "Cc", "property": "a calculation that gave no result", "of": {"calculation": "a search for hops corrected by DFT", "settings": {"ion": "Te", "by": "vacancy", "charge": 0, "directions": 1}}, "method": {"name": "a search for hops corrected by DFT, for the crystal as relaxed in r²SCAN+rVV10", "program": "UPET 0.3.1, and the DFT code"}, "notes": ["The remaining notes are on the crystal's structure and ground state.", "Without spin–orbit coupling, a narrow gap in r²SCAN+rVV10 of a compound of Sb, Te, Hg or Tl can be too wide as well as too narrow."], "structure": {"cell": {"a": 4.333, "b": 16.617, "c": 13.64, "beta": 91.17}, "sites": [["In", "4a", 0, 0.0026, 0], ["In", "4a", 0.0111, 0.3845, 0.1692], ["Te", "4a", 0.0116, 0.0102, 0.7115], ["Te", "4a", 0.024, 0.3065, 0.5897], ["Te", "4a", 0.4674, 0.3408, 0.4366], ["Te", "4a", 0.4879, 0.2701, 0.7404], ["Te", "4a", 0.4957, 0.1026, 0.458]], "relaxed_in": "r²SCAN+rVV10", "starting_structure": "a calculated one from the Materials Project"}, "ground_state": {"method": "r²SCAN+rVV10", "program": "dft", "energy_above_hull_meV_per_atom": 0, "magnetic_order": "none"}, "notes_on_the_results": {"notes": ["No barrier is given for Te by vacancies in a neutral cell, since one candidate hop's saddle wasn't reached or wasn't sought, and the learned potential's rough energy halfway along it leaves open that this hop gives a lower path. The search ran in the learned potential PET-OMat, in a supercell of 56 atoms that repeats every 8.7 Å, with the crystal's lattice held. The supercell is neutral, but its vacancy may pass charge to the crystal's bands, and a real one may be charged. As the potential relaxes it in this supercell, without DFT, the vacancy is split, with one Te between two empty sites, Te2 and Te3, that lie 2.92 Å apart (that Te has 1 In at 2.90 Å and 2 Te at 2.94 to 3.14 Å). It is 0.01 eV higher at Te4, 0.02 eV higher at Te3, 0.44 eV higher at Te2 and 0.69 eV higher at Te5 (1 atom of In has moved 1.2 Å). In r²SCAN+rVV10, Te4 is the lowest, and Te3 is 0.02 eV higher, the split form on Te2/Te3 is 0.06 eV higher and Te2 is 0.70 eV higher. Energies are counted from the vacancy's lowest form, and the potential's values, in the same supercell, are in brackets. Those values, all of the potential's other figures below and the lengths of the hops come from structures that the potential relaxed and DFT didn't. The vacancy's hop calculated in r²SCAN+rVV10 is one from the split form on Te2/Te3 to the split form on Te2/Te3, in which 3 atoms move, but not in step, by 3.21, 2.06 and 0.92 Å, with its saddle at 0.23 eV (0.26). The potential's own energies, on structures that it relaxed and DFT didn't, give 0.26 eV in this supercell. Taken as they stand, DFT's give a path along a at 0.23 eV. That figure fails a check, so it may be far off, and doesn't count as a value. Within one search, any second potential only recalculates the energies, with no atom moved, and its figures aren't given here."]}, "run_times": {"this_calculation": ["The learned potential PET-MAD, relaxations and nudged elastic bands for a vacancy's hops, then single points of the smaller cell in PET-OMat (55 atoms, at least 18 paths, minima and saddles relaxed again with 223 atoms): 32 min on 16 vCPUs (Intel Xeon).", "The learned potential PET-OMat, relaxations and nudged elastic bands for a vacancy's hops, then single points of the smaller cell in PET-MAD (55 atoms, at least 23 paths, minima and saddles relaxed again with 223 atoms): 27 min on 16 vCPUs (Intel Xeon).", "The learned potential PET-OMat, finite-difference Hessian to precondition DFT's steps, 5 runs (55 atoms): 27 to 31 s each on 4 vCPUs (AMD EPYC), summing to 2.4 min.", "r²SCAN+rVV10 single point, 11 runs (55 atoms, 1 k-point, spin-polarised): 23 to 35 s each on 16 vCPUs (AMD EPYC), summing to 5.3 min.", "Together these used 17 vCPU-hours."]}}